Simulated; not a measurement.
{"formula": "Sr4Pd3Ge", "space_group": "Pmm2", "property": "optical response and colour of a metal", "method": {"name": "r²SCAN", "program": "dft", "known_error": "In our tests on 21 metals, its reflectance near 633 nm missed the measured one by 4 percentage points in the median, but by 19 to 28 in copper, TiN and AuAl₂, and in an earlier test by 38 in VN."}, "notes": ["The spectrum is that of independent particles, without local fields or spin–orbit coupling. The free electrons' damping isn't calculated, but taken as 0.1 eV. The transitions between bands are smeared by 0.1 eV, and their lifetimes, which would smooth peaks and dips, are left out.", "A reflectance is a flat surface's at normal incidence, and the colour is that of its mirror reflection in daylight. They and ε are means over polarisations. The film is free-standing and has that mean ε, and the sunlight is AM1.5G. The sphere is far smaller than the wavelength, and a value for a range is a mean over photon energy. The dip is the lowest clear local minimum from 390 to 750 nm, and its place is only rough.", "The lowest plasmon is taken as the first energy at which ε₁ rises through zero with an ε₂ under 2, or under 5 if that zero is sharp. The strongest peak of energy loss can lie far higher."], "values": {"unscreened_plasma_energy_of_free_electrons_eV": 2.72, "least_unscreened_plasma_energy_over_polarisations_eV": 1.46, "polarisation_of_plasmon_and_onset": "along b", "lowest_plasmon_eV": 6.86, "interband_onset_eV": null, "reflectance_percent": {"450 nm": 37, "550 nm": 48, "633 nm": 47, "650 nm": 46}, "permittivity_at_633_nm": {"ε1": 1.7, "ε2": 12}, "dip_in_reflectance": {"wavelength_nm": 440, "reflectance_percent": 36}, "interband_ε2": {"0.5 eV": 29, "0.75 eV": 26, "1 eV": 18, "1.25 eV": 17, "1.5 eV": 14, "2 eV": 12, "3 eV": 9.0, "5 eV": 3.8}, "colour_CIELAB": {"L*": 74, "a*": -4, "b*": 9, "C*": 10}, "sunlight_absorbed_by_an_opaque_piece_percent": 51, "daylight_through_a_10_nm_film_percent": 38, "width_of_hyperbolic_range_eV": 0.0, "absorption_of_a_small_sphere_in_water_um2_per_um3": {"400 to 700 nm": 24, "700 to 1350 nm": 8.4}, "mean_interband_ε2_from_800_to_2500_nm": 21}, "structure": {"cell": {"a": 4.455, "b": 4.545, "c": 11.216}, "sites": [["Sr", "1a", 0, 0, 0], ["Sr", "1b", 0, 0.5, 0.2893], ["Sr", "1c", 0.5, 0, 0.5077], ["Sr", "1d", 0.5, 0.5, 0.7796], ["Pd", "1a", 0, 0, 0.7135], ["Pd", "1b", 0, 0.5, 0.5722], ["Pd", "1c", 0.5, 0, 0.1888], ["Ge", "1d", 0.5, 0.5, 0.0933]], "relaxed_in": "r²SCAN", "starting_structure": "a calculated one from the Alexandria database"}, "ground_state": {"method": "r²SCAN", "program": "dft", "energy_above_hull_meV_per_atom": 43, "magnetic_order": "none"}, "notes_on_the_results": {"notes": ["The free electrons' plasma energy is 2.72 eV (2.7 along a, 3.6 along b and 1.5 along c). The plasmon is given for light polarised along b, where the crystal conducts best. With the transitions between bands, the lowest plasmon lies at 6.86 eV, where that polarisation's ε₁ rises through zero and ε₂, with the free electrons' part, is 1.6. By axis, the lowest plasmons are: none under 8 eV (a zero at 1.44 eV is too damped) along a, 6.86 eV along b and 7.17 eV (a zero at 0.27 eV is too damped) along c.", "Up to 8 eV, the mean ε₂ of the transitions between bands has a local peak of 9.4 at 3.1 eV. For light polarised along b, the ε₂ of the transitions between bands is already over 1 at 0.3 eV, the lowest energy that is looked at, so no onset is given. A clear window, in which it stays under 1 just above the plasmon, is looked for only where the plasmon lies under 5 eV.", "At 633 nm, by axis, ε is 6.1 + 8.7i along a, −7.2 + 11i along b and 6.3 + 16i along c. Depending on the polarisation, it reflects 34% along a, 61% along b and 45% along c, a contrast of 27 points.", "The absorption of a small sphere of it in water has no strong, clear peak between 0.5 and 5 eV, but rises to 104 μm² per μm³ by 5 eV. The sphere's plasmon needs ε₁ near −3.5 and a small ε₂.", "From 0.3 eV, the lowest energy that is looked at, to 3.15 eV, ε₁ is negative for one polarisation and positive for another, and that is the widest of several such stretches. But to count as hyperbolic it has to be larger in size than ε₂ in both, and no such range is 0.05 eV wide. Within that stretch it comes nearest at 0.42 eV, where ε is −25 + 29i along a, −54 + 64i along b and 17 + 19i along c."]}, "run_times": {"this_property": ["r²SCAN single point with independent-particle optics (8 atoms, 288 k-points, 144-point k-mesh for the optics, 152 bands, k·p interpolation between the k-points): 2.0 min on 4 vCPUs (AMD EPYC)."]}}